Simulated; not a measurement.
{"formula": "Ba2Au4GeSi3", "space_group": "P-4m2", "property": "Bader charges", "method": {"name": "r²SCAN, with Bader's analysis of the density", "program": "our DFT code", "known_error": "In our tests on over 100 crystals, our DFT code's and VASP's mean charges of an element differed by 0.01 e in the median, and by about 0.3 e at most, in perchlorates, where our DFT code's match a calculation with all the electrons."}, "notes": ["Sites are numbered by element in the order of the structure's list, and are given only where an element's atoms differ by 0.05 e or more.", "A Bader charge is not an oxidation state: in a salt it's usually smaller, and in an alloy it also counts how the atoms share the space.", "Our own script averages the atoms' charges, and gives any maximum of the density on a bond between two like atoms of a non-metal or metalloid to those atoms.", "Electrons between the atoms, as in an electride, count as an atom's unless the density has a maximum there.", "The values leave out spin–orbit coupling."], "values": {"mean_charges_e": {"Ba": 1.3, "Au": -0.9, "Ge": 0.18, "Si": 0.27}, "charges_of_unlike_sites_e": {"Au1": -0.79, "Au2": -0.79, "Au3": -1.0, "Si1": 0.24, "Si2": 0.29}, "mean_basin_volumes_Å3": {"Ba": 24.1, "Au": 24.5, "Ge": 18.2, "Si": 17.3}}, "structure": {"cell": {"a": 4.555, "c": 10.436}, "sites": [["Ba", "2g", 0, 0.5, 0.2504], ["Au", "1a", 0, 0, 0], ["Au", "1b", 0.5, 0.5, 0], ["Au", "2g", 0, 0.5, 0.6273], ["Ge", "1c", 0.5, 0.5, 0.5], ["Si", "1d", 0, 0, 0.5], ["Si", "2g", 0, 0.5, 0.8765]], "relaxed_in": "r²SCAN", "starting_structure": "a calculated one from the Alexandria database"}, "ground_state": {"method": "r²SCAN", "program": "our DFT code", "energy_above_hull_meV_per_atom": 60, "magnetic_order": "none"}, "run_times": {"this_property": ["Our DFT code, r²SCAN single point with Bader charges (10 atoms, 384 k-points): 42 s on 4 vCPUs (Intel Xeon)."]}}